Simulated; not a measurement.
{"property": "XPS core-level shifts at a defect", "host": "4H-SiC", "formula": "SiC", "space_group": "P6_3mc", "defect": "S on a site of C next to an interstitial N", "symbol": "S_C–N_i(+1)", "charge": 1, "series": ["Core-level shifts of S in 4H-SiC", "Core-level shifts of N in 4H-SiC", "Core-level shifts of the host's atoms around a guest on a site of C next to an interstitial N in 4H-SiC"], "method": "Every value is calculated by DFT, and not measured, in the plane-wave PAW program VASP 6.6.1. The cell has 160 sites, on a lattice from r²SCAN in our DFT code, with one mean-value k-point, a cutoff of 410 eV and the PAW files C, N, S_GW and Si_GW. The start is the lowest state of this charge in an earlier search of many sites, shapes and spins, in r²SCAN and HSE06, and in further HSE06 relaxations that bettered it. Its relaxation is in the meta-GGA r²SCAN, as a closed shell. That state's bonds, charges and core levels are used to choose at most three atoms, within 5.5 Å of the defect. On that structure, r²SCAN, the screened hybrid HSE06 and the GGA PBEsol give each one's binding energy as the difference of two total energies (ΔSCF), without and with a whole core hole. Its electron leaves the cell, the valence electrons relax, and the atoms and the other core electrons are held. The hole has no spin, and there is no spin–orbit coupling. Such an energy holds a constant of the PAW file, so only its shift is given, from a reference in the same supercell. Our own code aligns each cell with the perfect one by its far atoms' core levels, and takes out the potential of a charged defect's images, as Kumagai and Oba's point charges (Phys. Rev. B 89, 195205) in the crystal's calculated static permittivity. Bader charges are from critic2, with the smooth valence density summed in the whole density's basins, so they can differ from all-electron ones. The warm-ups start from neutral atoms' density, which in a charged cell draws a harmless warning from VASP's mixer (BRMIX).", "definitions": "A positive shift is to a higher binding energy. It's that between two peaks of one sample, with one Fermi level, in the limit of few defects. A defect that moves the Fermi level also moves all the peaks together, which isn't counted. A charged defect's own potential is counted, with no screening by free carriers or by a nearby defect of the other sign. The initial-state part is from the Kohn–Sham core level in the ground state, and the screening part is the rest, which is negative where the electrons screen the hole better than at the reference. The final state is the one that an SCF with a closed shell reached, and there are no satellites, widths or intensities. Few atoms lie beside a dilute defect, so a shift doesn't show that its peak could be seen. A small v is a vacancy.", "lab_check": "This method missed its lab check, whose mark was a mean miss of 25%. On 36 shifts of a host's atom with one or two known bonds changed, r²SCAN's mean miss was 0.63 eV, or 56% of the measured shifts' mean size (59% in HSE06 and 52% in PBEsol). Of the 34 that were measured at 0.3 eV or more, it gave 33 the right sign and 1 almost no shift, but it gave the smaller shift of Si–H in silicon the wrong sign. All are lines of O, C, Si, Ge or As, so no metal's line was checked, and none was measured at a lone defect in a bulk crystal. They are of the same bond at a surface, at an interface or in a film, where its strain, screening and charge differ. Our shift was too large in 13 of the 14 where our defect was charged (mostly O–H), and too small in 15 of the 22 where it was neutral. On 6 shifts between two forms of a guest, mostly in heavily doped or implanted samples, r²SCAN's mean miss was 2.55 eV (89%), with every sign right. Most of that miss is from two shifts in SiO₂ between forms of opposite charge, which it made about 2.5 times too large.", "known_error": "In our tests in r²SCAN, a cell about twice as large moved 35 shifts at 16 charged defects by a mean 0.02 eV (1.5% of their mean size) and at most 0.08, and 12 shifts at 6 neutral ones by a mean 0.04 eV (6%) and at most 0.15, at a deep defect in silicon. A cutoff of 600 eV with harder PAW files for the light elements moved 20 shifts by a mean 0.01 eV (0.7%). Like atoms' core levels in the perfect cells differ by up to 0.04 eV, and mostly by under 0.01, so a shift of under 0.1 eV means little. Searching 61 defects again, with three times the random moves, found a lower state at 7 of their 183 stable charges (4%).", "notes": ["The two parts aren't bonded to each other, but lie on opposite sides of one Si.", "In our tests on a few gas molecules, the frozen core of this PAW file for S made S 2p shifts about 6% larger than all-electron ΔSCF's in PySCF.", "In our tests on a few gas molecules, the frozen core of this PAW file for Si made Si 2p shifts about 10% larger than all-electron ΔSCF's in PySCF with bonds to F or Cl, and about 20% with bonds to O."], "lines": [{"line": "S 2p", "atom": "S1", "which": "the defect's own S", "neighbours_in_r²SCAN": "4 Si at 2.17 to 2.44 Å", "Bader_charge_in_r²SCAN_e": -1.54, "against": "the line of S_C(+2) in the same crystal", "shift_eV": {"r²SCAN": -0.87, "HSE06": -0.89, "PBEsol": -0.82}, "agreement_between_methods": "The three methods agree on the sign. They span 0.07 eV, or 8% of their mean size.", "parts_in_r²SCAN_eV": {"initial_state": -0.85, "screening": -0.02}, "alignment_and_images_included_in_r²SCAN_eV": -0.32, "reference_sites_in_r²SCAN": [{"neighbours": "4 Si at 2.18 to 2.19 Å", "Bader_charge_e": -1.59}]}, {"line": "N 1s", "atom": "N2", "which": "the defect's own N", "neighbours_in_r²SCAN": "1 C at 1.42 Å and 2 Si at 1.63 to 1.73 Å", "Bader_charge_in_r²SCAN_e": -2.0, "against": "the line of N_C(+1) in the same crystal", "shift_eV": {"r²SCAN": -2.06, "HSE06": -2.12, "PBEsol": -1.85}, "agreement_between_methods": "The three methods agree on the sign. They span 0.27 eV, or 13% of their mean size.", "parts_in_r²SCAN_eV": {"initial_state": -2.4, "screening": 0.34}, "alignment_and_images_included_in_r²SCAN_eV": 0.09, "reference_sites_in_r²SCAN": [{"neighbours": "4 Si at 1.91 to 1.92 Å", "Bader_charge_e": -2.29}]}, {"line": "Si 2p", "atom": "Si5", "which": "the Si whose bonds the defect changes most, or one of several such, which is on or near a site of its own, 1.7 Å from the nearest part of the defect", "neighbours_in_r²SCAN": "1 N at 1.73 Å, 3 C at 1.89 to 1.90 Å and 1 S at 2.44 Å", "Bader_charge_in_r²SCAN_e": 2.78, "against": "the line of Si on the same kind of site in the perfect crystal", "shift_eV": {"r²SCAN": 0.35, "HSE06": 0.36, "PBEsol": 0.33}, "shift_from_the_mean_line_of_all_its_sites_eV": {"r²SCAN": 0.34, "HSE06": 0.34, "PBEsol": 0.31}, "agreement_between_methods": "The three methods agree on the sign. They span 0.03 eV, or 9% of their mean size.", "parts_in_r²SCAN_eV": {"initial_state": 0.35, "screening": 0.0}, "alignment_and_images_included_in_r²SCAN_eV": 0.44, "reference_sites_in_r²SCAN": [{"is_this_atom's": true, "share": 0.5, "neighbours": "4 C at 1.88 to 1.89 Å", "Bader_charge_e": 2.74, "shift_from_the_mean_eV": -0.02}, {"share": 0.5, "neighbours": "4 C at 1.89 to 1.90 Å", "Bader_charge_e": 2.73, "shift_from_the_mean_eV": 0.02}]}], "structure_in_r²SCAN": {"shape": "One S lies on a 4-fold site of C, with 4 Si at 2.17 to 2.44 Å. One N lies 0.98 Å from a 4-fold site of C, with 1 C at 1.42 Å and 2 Si at 1.63 to 1.73 Å. Those two atoms are 4.16 Å apart. Of the host's other atoms, these have drawn apart: Si–C from 1.89 to 2.83 Å. The site of C that holds S is of kind 2 of 2, which has 4 Si at 1.89 Å in the perfect crystal. The site of C that holds C and N is of kind 2 of 2, which has 4 Si at 1.89 Å in the perfect crystal.", "largest_force_eV_per_Å": 0.02, "nearest_and_most_shifted_atoms": {"columns": "atom, x, y and z (Å from the defect's middle), Bader charge (e), and initial-state shift (eV; C 1s, N 1s, S 2p and Si 2p) from its own site in the perfect crystal, or for one of the defect's own atoms from its reference", "rows": ["S1 0.241 0.141 2.060 -1.54 -0.85", "N2 -0.241 -0.141 -2.060 -2.00 -2.40", "C3 0.654 0.382 -3.028 -1.60 +0.31", "Si4 -1.658 -0.955 -2.093 +2.82 -0.22", "Si5 0.134 0.079 -0.381 +2.78 +0.35", "Si6 0.247 -1.864 2.890 +2.71 +0.95", "Si7 -1.492 1.148 2.892 +2.71 +0.96", "Si8 1.989 1.148 2.880 +2.71 +0.96", "Si9 1.976 -0.708 -2.315 +2.75 +0.08", "Si10 0.370 2.071 -2.317 +2.75 +0.06", "C11 -1.504 -0.866 -0.203 -2.71 -0.14", "C12 1.836 -0.736 -0.408 -2.70 +0.27", "C13 0.276 1.962 -0.409 -2.70 +0.27", "C14 -1.367 -2.602 -2.867 -2.76 +0.11", "C15 -2.939 0.119 -2.867 -2.76 +0.11", "Si16 0.314 0.185 -4.816 +2.75 -0.04", "C17 -1.287 2.829 2.163 -2.72 +0.57", "C18 0.254 -1.647 4.727 -2.73 +0.58", "C19 -1.299 1.047 4.729 -2.73 +0.59", "C20 1.811 1.043 4.720 -2.72 +0.60", "Si21 0.255 0.146 5.327 +2.73 +0.61"]}, "references": {"N_C(+1)": "One N lies on a 4-fold site of C, with 4 Si at 1.91 to 1.92 Å. The site of C that holds N is of kind 1 of 2, which has 4 Si at 1.88 to 1.90 Å in the perfect crystal.", "S_C(+2)": "One S lies on a 4-fold site of C, with 4 Si at 2.18 to 2.19 Å. The site of C that holds S is of kind 1 of 2, which has 4 Si at 1.88 to 1.90 Å in the perfect crystal."}, "primitive_cell_Å": ["3.0779 0.0000 0.0000", "-1.5390 2.6655 0.0000", "0.0000 0.0000 10.0772"], "supercell_matrix": [[0, 4, 0], [2, -1, -1], [-5, -2, 0]], "nearest_image_Å": 12.3}, "run_times": ["r²SCAN relaxation in VASP, with core levels and a triplet's single point, 3 runs (160 to 161 atoms): 292 to 569 s each on 16 vCPUs (AMD EPYC).", "r²SCAN relaxation of the perfect cell in VASP, with core levels and Bader charges (160 atoms): 369 s on 16 vCPUs (AMD EPYC).", "r²SCAN single point in VASP, and its Bader charges in critic2, 4 runs (160 to 161 atoms): 228 to 278 s each on 16 vCPUs (AMD EPYC).", "r²SCAN single points without a core hole and with each, in VASP, from a semilocal warm-up, 5 runs (160 to 161 atoms): 234 to 752 s each on 16 vCPUs (AMD EPYC, Intel Xeon).", "HSE06 single point without a core hole, in VASP, from a semilocal warm-up, 4 runs (160 to 161 atoms): 352 to 729 s each on 16 vCPUs (AMD EPYC, Intel Xeon).", "HSE06 single point with a core hole, in VASP, from a semilocal warm-up, 9 runs (160 to 161 atoms): 397 to 755 s each on 16 vCPUs (AMD EPYC, Intel Xeon).", "PBEsol single points without a core hole and with each, in VASP, from a semilocal warm-up, 5 runs (160 to 161 atoms): 180 to 299 s each on 16 vCPUs (AMD EPYC, Intel Xeon).", "PBEsol single point without a core hole, in VASP, from a semilocal warm-up (160 atoms): 72 s on 16 vCPUs (AMD EPYC)."]}